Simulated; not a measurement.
{"formula": "CaGa2Al2", "space_group": "I4/mmm", "property": "surface energy and work function", "of": {"face": "(1 0 1)", "terminations": ["Ca, with Al at 0.99 Å beneath it as cut", "Al, with Ga at 0.54 Å beneath it as cut"]}, "method": {"name": "r²SCAN on a slab", "program": "dft", "known_error": "In our r²SCAN tests, work functions were 0.2 eV too low on average and up to 0.7 (37 faces of 16 crystals), and five elements' mean surface energies within 21% of measurement; compounds' are untested."}, "notes": ["The surface stress is rough: in our test on one face of a metal, it went from 0.8 to 1.9 N/m with the mesh and the thickness.", "The cut breaks 16.1 Ca–Al (3.47 Å), 16.1 Ca–Ga (3.24 Å), 8.0 Al–Al (3.00 Å) and 8.0 Ga–Al (2.60 Å) bonds per nm², for the two new faces together.", "The slab's two sides differ, so its energy and stress are their means, and any pair of numbers is in the order of the terminations.", "The slab is bare and stoichiometric. A learned potential (PET-OMat) chose its cut and starting positions, from which r²SCAN relaxed it, with its middle held. A reconstruction may have been missed, and no other thickness was tried."], "structure": {"cell": {"a": 4.238, "c": 10.969}, "sites": [["Ca", "2a", 0, 0, 0], ["Ga", "4e", 0, 0, 0.3874], ["Al", "4d", 0, 0.5, 0.25]], "relaxed_in": "r²SCAN", "starting_structure": "a measured one from the Crystallography Open Database", "slab": {"atoms": 20, "thickness_A": 15.8, "surface_cell": {"a": 4.24, "b": 6.25, "gamma": 109.8}}}, "values": {"mean_surface_energy_J_per_m2": 0.94, "work_function_eV": [2.51, 4.47], "mean_tensile_surface_stress_averaged_over_directions_N_per_m": 0.8, "outer_atoms_move_out_from_slab_middle_A": [{"Ca": -0.28}, {"Al": -0.17}]}, "ground_state": {"method": "r²SCAN", "program": "dft", "energy_above_hull_meV_per_atom": 0, "magnetic_order": "none"}, "notes_on_the_results": {"notes": ["Another cut of this face gives 0.88 J/m²."]}, "run_times": {"this_property": ["The learned potential PET-OMat, first guess at the structure, which DFT may not use (5 atoms): 7 s on 4 vCPUs (AMD EPYC).", "The learned potential PET-OMat, screening and relaxations of candidate slabs, 3 runs (at most 112 atoms): from 28 s (1 face) to 2.4 min (12 faces) on 16 vCPUs, summing to 3.4 min.", "r²SCAN relaxation in a fixed cell, 4 runs (cell with vacuum): from 25 s (30 atoms, 45 k-points, 4 steps) to 57 s (30 atoms, 42 k-points, 5 steps) on 16 vCPUs, summing to 2.7 min.", "r²SCAN single point, 6 runs: from 14 s (10 atoms, 1,105 k-points) to 36 s (40 atoms, 65 k-points, cell with vacuum) on 16 vCPUs (AMD EPYC), summing to 2.8 min.", "r²SCAN single point, 2 runs (5 atoms): 35 s (2,873 k-points) and 39 s (2,250 k-points) on 4 vCPUs (AMD EPYC).", "Together these used 2.5 vCPU-hours.", "These runs were for 4 cuts of its faces together."]}}